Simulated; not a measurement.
{"formula": "SnS", "space_group": "Fm-3m", "property": "plasma frequency and Fermi velocity", "method": {"name": "r²SCAN", "program": "The DFT code and BoltzTraP2 26.3.1", "known_error": "In our tests on 28 metals, its plasma frequencies missed the measured ones by 13% in the median and were mostly too high, most of all in the magnets Fe and FeSn, at 1.7 and 2.6 times the measured."}, "notes": ["The remaining notes are on the crystal's structure and ground state.", "The ground state's two gaps alone don't show whether spin–orbit coupling has inverted the bands."], "caution": "Some of these results are doubtful; see the notes after them.", "values": {"plasma_frequency_eV": null, "rms_fermi_velocity_1e5_m_per_s": null, "resistivity_times_mean_free_path_1e-16_ohm_m2": null}, "structure": {"cell": {"a": 5.811}, "sites": [["Sn", "4a", 0, 0, 0], ["S", "4b", 0.5, 0.5, 0.5]], "relaxed_in": "r²SCAN", "starting_structure": "a calculated one from the Materials Project"}, "ground_state": {"method": "r²SCAN", "program": "dft", "energy_above_hull_meV_per_atom": 96, "magnetic_order": "none"}, "notes_on_the_results": {"notes": ["BoltzTraP2 interpolated the bands from 2168 irreducible k-points. The sums over the Fermi surface are at 300 K, without spin–orbit coupling. The plasma frequency is Drude's, unscreened. All electrons are taken to have one mean free path λ, which isn't calculated. Correlations that make electrons heavier are left out. The figures below failed a check, so they are only a guide, and aren't given as values.", "The plasma frequency is 0.46 eV in all directions. The root-mean-square velocity is 4.61 × 10⁵ m/s.", "The resistivity times λ is 1200 × 10⁻¹⁶ Ω m² in all directions. A product of over 999 isn't given as a value, since it is only rough, and the k-mesh's noise can make it far too low.", "With under 0.02 states per eV and atom at the Fermi level the sums are unsure, since the k-meshes may miss or misjudge such small pockets of carriers. The valence and conduction bands overlap by next to nothing, if at all, so the number of carriers depends strongly on the temperature.", "These figures aren't settled: between the two densest k-meshes that were used, the plasma frequency differs by 40%.", "These figures fail our check of the slopes at some points, where the interpolated ones are about 16% too shallow.", "The remaining notes are on the crystal's structure and ground state.", "The crystal lies 96 meV per atom above another structure of this formula, a measured one (COD 8104281) in space group Pnma.", "The ground state's bands, in r²SCAN, touch or overlap only slightly, and that functional can close a real gap."]}, "run_times": {"this_property": ["r²SCAN single point with band energies, 9 runs (2 atoms, 432 k-points): from 1 s (bands at 56 k-points) to 12 s (bands at 2,168 k-points) on 4 vCPUs, summing to 37 s.", "BoltzTraP2, band interpolation and Boltzmann transport, 5 runs (2 atoms, 2 bands): from 5 s (56 irreducible k-points) to 70 s (2,168 irreducible k-points) on 4 vCPUs (Intel Xeon), summing to 99 s.", "Together these used 9.1 vCPU-minutes."]}}